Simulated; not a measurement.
{"formula": "Li4(BH4)(NH2)3", "space_group": "I2_13", "property": "Pockels effect", "method": {"name": "r²SCAN perturbation theory for χ⁽²⁾, the Raman tensors, the Born charges and the vibrations at Γ, in a clamped cell at 0 K and at low optical frequency", "program": "The DFT code, with our own scripts for combining those by Veithen, Gonze and Ghosez's formula", "known_error": "In our tests on ten bulk crystals with gaps over 1.5 eV in r²SCAN, a main entry was typically 16% from the measured one and 0.6 to 1.3 times it, but three or four times off against films of AlN and GaN, and other entries were rougher."}, "notes": ["r is in Voigt's notation, with x, y and z along a, b and c. Symmetry gives the entries that aren't listed, and all change sign in the inverted crystal.", "Each largest value is over all polarisations of the light and directions of the field. The field's sense, which isn't given, is the one that makes r positive, and its parts' signs follow that.", "A field E changes the refractive index n by −n³rE/2.", "The groups that contain hydrogen are held in one orientation here. In a real crystal such groups often turn or are disordered, which can average their share of the effect away.", "A direction in square brackets is a lattice vector's.", "The remaining notes are on the crystal's structure and ground state.", "The gap in r²SCAN is typically 20 to 30% too narrow, by our tests."], "caution": "The crystal's structure or ground state is in some doubt; see the notes after the results.", "structure": {"cell": {"a": 10.472}, "sites": [["Li", "8a", 0.267, 0.267, 0.267], ["Li", "12b", 0.7304, 0, 0.25], ["Li", "12b", 0.9676, 0, 0.25], ["B", "8a", 0.1385, 0.1385, 0.1385], ["N", "24c", 0.1104, 0.3675, 0.8475], ["H", "8a", 0.0713, 0.0713, 0.0713], ["H", "24c", 0.0547, 0.4468, 0.8568], ["H", "24c", 0.0721, 0.3346, 0.3689], ["H", "24c", 0.1056, 0.1324, 0.2501]], "relaxed_in": "r²SCAN", "starting_structure": "a measured one from the Crystallography Open Database"}, "values": {"largest_r_pm_per_V": 0.12, "largest_n3r_pm_per_V": 0.5, "largest_n3r_over_the_permittivity_along_the_field_pm_per_V": 0.09, "of_the_largest_r": {"light_polarised": "along [111]", "field": "along [111]", "electrons_part_pm_per_V": -0.02, "ions_part_pm_per_V": 0.14, "clamped_permittivity_along_the_field": 5.69, "vibrations_that_give_most": [{"frequency_cm-1": 479, "part_pm_per_V": 0.19, "kinetic_energy": "65% on Li, 18% on H and 16% on N"}]}, "r_pm_per_V": {"r41": 0.11}, "electrons_parts_pm_per_V": {"r41": -0.02}, "ions_parts_pm_per_V": {"r41": 0.12}, "refractive_index": 1.593}, "ground_state": {"method": "r²SCAN", "program": "dft", "energy_above_hull_meV_per_atom": 5, "magnetic_order": "none"}, "notes_on_the_results": {"notes": ["The electrons' response keeps r²SCAN's own gap, which is about 4.3 eV on its k-mesh, though a mesh can miss the band edges. The cell is clamped, as above its acoustic resonances, so the part that a piezoelectric strain adds is left out.", "An assumed error of 0.06 eV/Å² in the force constants could change the largest r by about 0.13 pm/V.", "The product n³r is largest for about the same light and field as r.", "The ratio of n³r to the clamped permittivity along the field is largest for about the same light and field as r.", "The remaining notes are on the crystal's structure and ground state.", "Its volume ends 6% smaller than in the measured structure from which it began, which is beyond the usual error."]}, "run_times": {"this_property": ["r²SCAN DFPT Raman tensors and χ⁽²⁾ with their ground state (72 atoms, 2×2×2 k-mesh, further k-points of its own for the field's response): 62 s on 16 vCPUs (Intel Xeon).", "r²SCAN DFPT Γ-point phonons, permittivity and Born charges with their ground state (72 atoms, 3×3×3 k-mesh, further k-points of its own for the field's response): 2.5 min on 16 vCPUs (AMD EPYC).", "Together these used 56 vCPU-minutes."]}}